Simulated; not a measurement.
{"formula": "CsHg2MnCl8", "space_group": "P-1", "property": "electric field gradients and quadrupole couplings", "method": {"name": "r²SCAN+U+rVV10 (U = 1.7 eV on Mn)", "program": "dft", "known_error": "These runs use the DFT code's usual PAW data, as the ground state did."}, "notes": ["The gradients are for atoms at rest. Vzz is the tensor's principal value of largest size. A coupling is the size of eQVzz/h, for the isotope's tabulated quadrupole moment Q (Stone, IAEA, INDC(NDS)-0833, 2021). A site's number counts its element's sites in the structure's order.", "Spin–orbit coupling is left out, which can move the gradients at and beside Hg. In our tests it moved some heavy elements' by next to nothing, and Bi's in Bi₂Se₃ by over half.", "We haven't compared a gradient at Hg with measurement, so the known error doesn't cover it.", "The gradients are those of the magnetic state, whose order, uneven filling of the orbitals or slight distortion can give a site a gradient or an asymmetry that the structure's symmetry forbids. Where it makes a site's atoms differ, the largest is given. An NQR line leaves out the hyperfine field of that order, which would split it.", "The remaining notes are on the crystal's structure and ground state.", "In our tests on five chlorides and bromides, the gap in r²SCAN with a U was up to 1.5 eV too narrow.", "r²SCAN+U+rVV10 can choose the wrong magnetic order, or give one to a crystal that really has none."], "caution": "The crystal's structure or ground state is in some doubt; see the notes after the results.", "structure": {"cell": {"a": 6.566, "b": 6.769, "c": 8.237, "alpha": 108.63, "beta": 94.07, "gamma": 101.31}, "sites": [["Cs", "1a", 0, 0, 0], ["Hg", "2i", 0.4534, 0.2973, 0.7374], ["Mn", "1g", 0, 0.5, 0.5], ["Cl", "2i", 0.0797, 0.5536, 0.245], ["Cl", "2i", 0.2358, 0.8119, 0.6498], ["Cl", "2i", 0.2945, 0.2713, 0.4677], ["Cl", "2i", 0.453, 0.7412, -0.0024]], "relaxed_in": "r²SCAN+U+rVV10 (U = 1.7 eV on Mn)", "starting_structure": "a calculated one from the Alexandria database"}, "values": {"sites": {"Cs": {"Vzz_1e21_V_per_m2": -9.37, "asymmetry": 0.52, "isotope": "133Cs", "quadrupole_coupling_size_MHz": 0.777, "highest_NQR_line_MHz": 0.162}, "Hg": {"Vzz_1e21_V_per_m2": -53.8, "asymmetry": 0.17, "Vzz_axis": "towards a neighbouring Cl", "isotope": "201Hg", "quadrupole_coupling_size_MHz": 503, "highest_NQR_line_MHz": 253}, "Mn": {"Vzz_1e21_V_per_m2": -1.1, "asymmetry": 0.42, "isotope": "55Mn", "quadrupole_coupling_size_MHz": 8.75, "highest_NQR_line_MHz": 2.54}, "Cl1": {"Vzz_1e21_V_per_m2": 13.7, "asymmetry": 0.43, "isotope": "35Cl", "quadrupole_coupling_size_MHz": 27.0, "highest_NQR_line_MHz": 13.9}, "Cl2": {"Vzz_1e21_V_per_m2": 17.1, "asymmetry": 0.1, "isotope": "35Cl", "quadrupole_coupling_size_MHz": 33.9, "highest_NQR_line_MHz": 17.0}, "Cl3": {"Vzz_1e21_V_per_m2": 23.0, "asymmetry": 0.37, "isotope": "35Cl", "quadrupole_coupling_size_MHz": 45.4, "highest_NQR_line_MHz": 23.2}, "Cl4": {"Vzz_1e21_V_per_m2": 22.6, "asymmetry": 0.12, "isotope": "35Cl", "quadrupole_coupling_size_MHz": 44.6, "highest_NQR_line_MHz": 22.3}}}, "ground_state": {"method": "r²SCAN+U+rVV10", "program": "dft", "energy_above_hull_meV_per_atom": 53, "magnetic_order": "antiferromagnetic"}, "notes_on_the_results": {"notes": ["The remaining notes are on the crystal's structure and ground state.", "The electrons with a U may settle in several states, and this is the lowest that a search found in this cell."]}, "run_times": {"this_property": ["r²SCAN+U+rVV10 single point with electric field gradients (24 atoms, 72 k-points, spin-polarised): 43 s on 16 vCPUs (AMD EPYC)."]}}